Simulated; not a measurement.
{"series": "HfO2 with 4 Al on cation sites, 2 X on cation sites and 2 anion vacancies, in a cell of 32 formula units, stress-free", "what_changes": "the element X", "about": "These values are gathered from the members' own records, and the series may have further members that aren't given here. A pair of members is compared in the methods that have both. The methods disagree on it if two put it in opposite orders, each by more than any stated margin, and it's otherwise too close to tell if one is within that margin. Signs are counted likewise. A percentage is null where the mean size is within the margin. Agreement between methods doesn't show that they're right.", "quantities": [{"quantity": "the monoclinic (P2₁/c) phase's energy over the polar phase's, in meV per formula unit", "methods_and_checks": ["DFT, from structures that the learned potential PET-MAD proposed. Each semilocal functional has its own relaxations, and any other method is a single point on those of r²SCAN+rVV10. The nearest checks against measurements follow, for r²SCAN+rVV10. The tetragonal phase's energy over the monoclinic's at 0 K, against the heats of that change in hot HfO2 and ZrO2: 28% too high on 2 values (mark 30%); the change is 98% off. This missed our marks. Whether the dopants with which one lab found a high remanent polarisation (Y, La, Sr, Ba, Nd, Sm and Er) favour polar over monoclinic HfO2, at 6.25%, more than those with a low one (Al, Ga, In, Mg, Co and Ni): 42 of 42 pairs go the right way. This met our marks. The order within either group wasn't tested. Which way HfO2's phases move with more Y, Sr, Ba, Mg or Ce, against experiment: 5 of 6 go the right way. This met our marks. The wrong one is Mg's."], "members": [{"member": "Si", "r²SCAN": -90.2, "PBEsol": -83.4, "LDA": -76.6, "HSE06": -100.1}, {"member": "Ge", "note": "Its own record lists a doubt. The cell that is listed as the polar phase is strongly distorted, and lies 34% of the way to the tetragonal phase.", "r²SCAN": -80.4, "PBEsol": -76.1, "LDA": -67.3, "HSE06": -90.6}, {"member": "Ce", "r²SCAN": -59.7, "PBEsol": -53.8, "LDA": -42.8, "HSE06": -68.4}, {"member": "Ti", "note": "Its own record lists a doubt. The cell that is listed as the polar phase is strongly distorted, and lies 25% of the way to the tetragonal phase.", "r²SCAN": -72.1, "PBEsol": -72.6, "LDA": -64.4, "HSE06": -79.8}]}, {"quantity": "the tetragonal (P4₂/nmc) phase's energy over the polar phase's, in meV per formula unit", "methods_and_checks": ["DFT, from structures that the learned potential PET-MAD proposed. Each semilocal functional has its own relaxations, and any other method is a single point on those of r²SCAN+rVV10. The nearest checks against measurements follow, for r²SCAN+rVV10. The tetragonal phase's energy over the monoclinic's at 0 K, against the heats of that change in hot HfO2 and ZrO2: 28% too high on 2 values (mark 30%); the change is 98% off. This missed our marks. Whether the dopants with which one lab found a high remanent polarisation (Y, La, Sr, Ba, Nd, Sm and Er) favour polar over monoclinic HfO2, at 6.25%, more than those with a low one (Al, Ga, In, Mg, Co and Ni): 42 of 42 pairs go the right way. This met our marks. The order within either group wasn't tested. Which way HfO2's phases move with more Y, Sr, Ba, Mg or Ce, against experiment: 5 of 6 go the right way. This met our marks. The wrong one is Mg's."], "members": [{"member": "Si", "note": "Its own record lists a doubt. The cell that is listed as tetragonal is so only on average. It has distorted with the cell's own period, and only 67% of the Hf and Zr that could have eight bonds keep them. An undistorted tetragonal phase would lie higher.", "r²SCAN": -86.7, "PBEsol": -76.3, "LDA": -84.3, "HSE06": -88.0}, {"member": "Ge", "note": "Its own record lists a doubt. The cell that is listed as the polar phase is strongly distorted, and lies 34% of the way to the tetragonal phase. The cell that is listed as tetragonal is so only on average. It has distorted with the cell's own period, and only 41% of the Hf and Zr that could have eight bonds keep them. An undistorted tetragonal phase would lie higher.", "r²SCAN": -75.8, "PBEsol": -70.8, "LDA": -78.5, "HSE06": -80.3}, {"member": "Ce", "note": "Its own record lists a doubt. The cell that is listed as tetragonal is so only on average. It has distorted with the cell's own period, and only 41% of the Hf and Zr that could have eight bonds keep them. An undistorted tetragonal phase would lie higher.", "r²SCAN": -45.8, "PBEsol": -40.0, "LDA": -41.6, "HSE06": -55.3}, {"member": "Ti", "note": "Its own record lists a doubt. The cell that is listed as the polar phase is strongly distorted, and lies 25% of the way to the tetragonal phase. The cell that is listed as tetragonal is so only on average. It has distorted with the cell's own period, and only 41% of the Hf and Zr that could have eight bonds keep them. An undistorted tetragonal phase would lie higher.", "r²SCAN": -46.2, "PBEsol": -42.3, "LDA": -47.0, "HSE06": -50.0}]}, {"quantity": "the polar phase's gap, in eV", "methods_and_checks": ["DFT, from structures that the learned potential PET-MAD proposed. Each semilocal functional has its own relaxations, and any other method is a single point on those of r²SCAN+rVV10. The gap counts a defect's level. The nearest checks against measurements follow. The HSE06 gap, against a film of Hf0.5Zr0.5O2: 6% too high on 1 value (mark 10%). This met our marks."], "members": [{"member": "Si", "r²SCAN+rVV10": 4.35, "r²SCAN": 4.43, "PBEsol": 3.87, "LDA": 3.84, "HSE06": 5.49}, {"member": "Ge", "note": "Its own record lists a doubt. The cell that is listed as the polar phase is strongly distorted, and lies 34% of the way to the tetragonal phase.", "r²SCAN+rVV10": 4.2, "r²SCAN": 4.28, "PBEsol": 3.6, "LDA": 3.57, "HSE06": 5.38}, {"member": "Ce", "r²SCAN+rVV10": 1.82, "r²SCAN": 1.82, "PBEsol": 1.62, "LDA": 1.64, "HSE06": 3.34}, {"member": "Ti", "note": "Its own record lists a doubt. The cell that is listed as the polar phase is strongly distorted, and lies 25% of the way to the tetragonal phase.", "r²SCAN+rVV10": 3.22, "r²SCAN": 3.27, "PBEsol": 2.83, "LDA": 2.75, "HSE06": 4.49}], "agreement": {"margin": 0.03, "all methods": {"on_each_member's_sign": {"agree": 4, "disagree": 0}, "on_each_pair's_order": {"agree": 6, "disagree": 0}}, "r²SCAN against r²SCAN+rVV10": {"on_each_member's_sign": {"agree": 4, "disagree": 0}, "on_each_pair's_order": {"agree": 6, "disagree": 0}, "mean_difference": 0.0525, "mean_absolute_difference_as_percent_of_the_mean_size": 1.5, "mean_absolute_difference_in_changes_between_members_as_percent_of_their_mean_size": 3.2}, "PBEsol against r²SCAN+rVV10": {"on_each_member's_sign": {"agree": 4, "disagree": 0}, "on_each_pair's_order": {"agree": 6, "disagree": 0}, "mean_difference": -0.417, "mean_absolute_difference_as_percent_of_the_mean_size": 12.3, "mean_absolute_difference_in_changes_between_members_as_percent_of_their_mean_size": 15.1}, "LDA against r²SCAN+rVV10": {"on_each_member's_sign": {"agree": 4, "disagree": 0}, "on_each_pair's_order": {"agree": 6, "disagree": 0}, "mean_difference": -0.448, "mean_absolute_difference_as_percent_of_the_mean_size": 13.2, "mean_absolute_difference_in_changes_between_members_as_percent_of_their_mean_size": 16.2}, "HSE06 against r²SCAN+rVV10": {"on_each_member's_sign": {"agree": 4, "disagree": 0}, "on_each_pair's_order": {"agree": 6, "disagree": 0}, "mean_difference": 1.28, "mean_absolute_difference_in_changes_between_members_as_percent_of_their_mean_size": 14.4}}}, {"quantity": "the barrier to uniform reversal by the tetragonal structure, in meV per formula unit", "methods_and_checks": ["DFT, from structures that the learned potential PET-MAD proposed. Each semilocal functional has its own relaxations, and any other method is a single point on those of r²SCAN+rVV10. A barrier is its top over the starting state, so it leaves out the larger climb from any lower structure on the way. Barriers have no measured values. The nearest checks against measurements follow, for r²SCAN+rVV10. The steepest slope of a uniform reversal's energy against its polarisation, on the route where it's least, against the coercive fields along c of (111) HfO2 films with Ce, Y or Zr: 7.7 times as large on 5 values (mark 50%). This missed our marks. Films switch by nuclei and moving walls."], "members": [{"member": "Si", "note": "No value, as the reversed state relaxed to a structure nearer to the tetragonal phase."}, {"member": "Ge", "note": "Its own record lists a doubt. The cell that is listed as the polar phase is strongly distorted, and lies 34% of the way to the tetragonal phase.", "r²SCAN": 37.5, "PBEsol": 38.3, "LDA": 40.0, "HSE06": 36.0}, {"member": "Ce", "note": "No value, as the reversed state relaxed to a structure nearer to the tetragonal phase."}, {"member": "Ti", "note": "Its own record lists a doubt. The cell that is listed as the polar phase is strongly distorted, and lies 25% of the way to the tetragonal phase. In r²SCAN, the reversed state of the route by the tetragonal structure distorted past our own limits for counting it as that phase, or changed its variant. On the route by the tetragonal structure, in r²SCAN+rVV10, PBEsol and LDA, an atom ends on another site than its own, as when it fills a vacancy. That hop is part of the route's energies and of the charge that it moves.", "PBEsol": 22.2, "LDA": 13.3, "HSE06": 27.1}]}, {"quantity": "the barrier to uniform reversal across the cation planes, in meV per formula unit", "methods_and_checks": ["DFT, from structures that the learned potential PET-MAD proposed. Each semilocal functional has its own relaxations, and any other method is a single point on those of r²SCAN+rVV10. A barrier is its top over the starting state, so it leaves out the larger climb from any lower structure on the way. Barriers have no measured values. The nearest checks against measurements follow, for r²SCAN+rVV10. The steepest slope of a uniform reversal's energy against its polarisation, on the route where it's least, against the coercive fields along c of (111) HfO2 films with Ce, Y or Zr: 7.7 times as large on 5 values (mark 50%). This missed our marks. Films switch by nuclei and moving walls."], "members": [{"member": "Si", "note": "No value, as the reversed state relaxed to a structure nearer to the tetragonal phase."}, {"member": "Ge", "note": "No value, as the reversed state distorted past our own limits for counting it as that phase, or changed its variant."}, {"member": "Ce", "r²SCAN+rVV10": 174.8, "r²SCAN": 191.2, "PBEsol": 174.5, "LDA": 167.0, "HSE06": 207.5}, {"member": "Ti", "note": "Its own record lists a doubt. The cell that is listed as the polar phase is strongly distorted, and lies 25% of the way to the tetragonal phase.", "r²SCAN": 183.3, "PBEsol": 162.8, "LDA": 156.4, "HSE06": 196.1}]}, {"quantity": "the barrier on the lowest free path found, in meV per formula unit", "methods_and_checks": ["DFT, from structures that the learned potential PET-MAD proposed. Each semilocal functional has its own relaxations, and any other method is a single point on those of r²SCAN+rVV10. A barrier is its top over the starting state, so it leaves out the larger climb from any lower structure on the way. On a free path the rows of atoms needn't reverse in step, so its barrier depends on the cell's size. The main method is r²SCAN+rVV10. The other methods have only the saddle that is highest in the main one. Barriers have no measured values. The nearest checks against measurements follow, for r²SCAN+rVV10. The steepest slope of a uniform reversal's energy against its polarisation, on the route where it's least, against the coercive fields along c of (111) HfO2 films with Ce, Y or Zr: 7.7 times as large on 5 values (mark 50%). This missed our marks. Films switch by nuclei and moving walls."], "members": [{"member": "Si", "note": "Not every route had a reversed state to search towards. The free path began as the route with the layers changing roles. Its own record lists a doubt. On the route with the layers changing roles, in r²SCAN+rVV10, r²SCAN, PBEsol and LDA, an atom ends on another site than its own, as when it fills a vacancy. That hop is part of the route's energies and of the charge that it moves. r²SCAN+rVV10 found no saddle near the free path's top, which was only relaxed across PET-MAD's path, and wasn't relaxed in other functionals. The free path's top lies at 1.14 eV a cell in PET-MAD and 1.21 in r²SCAN+rVV10, where an atom has moved 0.65 Å from the path. So the search is a poor guide here, and it wasn't tested that this saddle still joins the two states.", "HSE06": 30.2}, {"member": "Ge", "note": "Not every route had a reversed state to search towards. Its own record lists a doubt. The cell that is listed as the polar phase is strongly distorted, and lies 34% of the way to the tetragonal phase.", "r²SCAN": 24.3, "PBEsol": 24.0, "LDA": 25.4, "HSE06": 23.1}, {"member": "Ce", "note": "Not every route had a reversed state to search towards. Its own record lists a doubt. In PET-MAD the free path passes through a structure 16 meV per formula unit below both polar states. The barrier that is given counts from the start, and the climb out of that structure is larger. The structure found as the free path's top lies no higher than an end of its path in HSE06 (4.4 meV per formula unit), so it's no top there, and isn't given as a barrier.", "r²SCAN+rVV10": 15.0, "r²SCAN": 9.4, "PBEsol": 13.2, "LDA": 13.7}, {"member": "Ti", "note": "The free path began as the route by the tetragonal structure. Its own record lists a doubt. The cell that is listed as the polar phase is strongly distorted, and lies 25% of the way to the tetragonal phase. In r²SCAN, PBEsol and LDA no saddle was found near the free path's top, so it has no value there. On the route by the tetragonal structure, in r²SCAN+rVV10, PBEsol and LDA, an atom ends on another site than its own, as when it fills a vacancy. That hop is part of the route's energies and of the charge that it moves. In PET-MAD the free path passes through a structure 21 meV per formula unit below both polar states. The barrier that is given counts from the start, and the climb out of that structure is larger.", "HSE06": 12.2}]}, {"quantity": "the polarisation that reverses by the tetragonal structure, in μC/cm²", "methods_and_checks": ["DFT, from structures that the learned potential PET-MAD proposed. Each semilocal functional has its own relaxations, and any other method is a single point on those of r²SCAN+rVV10. The nearest checks against measurements follow, for r²SCAN+rVV10. The polarisation by the tetragonal route, against spontaneous ones inferred from Y-doped HfO2 films: 12% off on 3 values (mark 20%). This met our marks. That polarisation, against √3 times the remanent one of (111) HfO2 films with Ce, Y or Zr: 2.1 times as large on 5 values (mark 20%); the changes are 46% off; 2 of 2 go the right way. This missed our marks. A remanent value counts only the part of a film that is polar and switches."], "members": [{"member": "Si", "note": "No value, as the reversed state relaxed to a structure nearer to the tetragonal phase."}, {"member": "Ge", "note": "Its own record lists a doubt. The cell that is listed as the polar phase is strongly distorted, and lies 34% of the way to the tetragonal phase.", "r²SCAN": 30.0, "PBEsol": 33.2, "LDA": 35.5}, {"member": "Ce", "note": "No value, as the reversed state relaxed to a structure nearer to the tetragonal phase."}, {"member": "Ti", "note": "Its own record lists a doubt. The cell that is listed as the polar phase is strongly distorted, and lies 25% of the way to the tetragonal phase. In r²SCAN, the reversed state of the route by the tetragonal structure distorted past our own limits for counting it as that phase, or changed its variant. On the route by the tetragonal structure, in r²SCAN+rVV10, PBEsol and LDA, an atom ends on another site than its own, as when it fills a vacancy. That hop is part of the route's energies and of the charge that it moves.", "PBEsol": 33.3, "LDA": 36.4}]}, {"quantity": "the polarisation that reverses across the cation planes, in μC/cm²", "methods_and_checks": ["DFT, from structures that the learned potential PET-MAD proposed. Each semilocal functional has its own relaxations, and any other method is a single point on those of r²SCAN+rVV10. The nearest checks against measurements follow, for r²SCAN+rVV10. The polarisation by the tetragonal route, against spontaneous ones inferred from Y-doped HfO2 films: 12% off on 3 values (mark 20%). This met our marks. That polarisation, against √3 times the remanent one of (111) HfO2 films with Ce, Y or Zr: 2.1 times as large on 5 values (mark 20%); the changes are 46% off; 2 of 2 go the right way. This missed our marks. A remanent value counts only the part of a film that is polar and switches."], "members": [{"member": "Si", "note": "No value, as the reversed state relaxed to a structure nearer to the tetragonal phase."}, {"member": "Ge", "note": "No value, as the reversed state distorted past our own limits for counting it as that phase, or changed its variant."}, {"member": "Ce", "r²SCAN+rVV10": 81.1, "r²SCAN": 85.3, "PBEsol": 81.1, "LDA": 81.0}, {"member": "Ti", "note": "Its own record lists a doubt. The cell that is listed as the polar phase is strongly distorted, and lies 25% of the way to the tetragonal phase.", "r²SCAN": 89.0, "PBEsol": 83.4, "LDA": 81.3}]}]}